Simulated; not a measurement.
{"film": "amorphous In–Ga–Zn oxide (In:Ga:Zn = 1:1:4)", "defect": "two H in an oxygen vacancy", "method": "Plane-wave PAW DFT in VASP 6.6.1, with the potentials In_d, Ga_d_GW, Zn, O and H, at 450 eV, in a periodic amorphous cell of about 72 metal atoms, made self-consistent at the one k-point (¼, ¼, ¼). Each run begins with a rough one in PBEsol, which in a charged cell gives a BRMIX warning, as it starts from neutral atoms. Every run is a single point at a structure that r²SCAN relaxed in our DFT code, in a cell that a learned potential had quenched. A defect's structure is a minimum from a search about one site. It needn't be the lowest there, nor its charge the stable one. The cell has one defect for about 100 O, and a uniform background cancels any charge. Its O are matched to the perfect film's by the least movement, which also names any vacant site, and a distance from the defect is from the nearest of that site and its H. r²SCAN and LAK are meta-GGAs, and HSE06 is a screened hybrid. A quadrupole coupling, as NMR sees it, is C_Q = eQV_zz/h, where V_zz is the largest principal value in size of the electric field gradient at the nucleus, with the atoms at rest and no spin. η is that tensor's asymmetry, from 0 to 1, and near 1 the sign of C_Q means little. Q is 2.85783 for ²H, −25.58 for ¹⁷O, 772 for ¹¹⁵In, 107 for ⁷¹Ga and 122 for ⁶⁷Zn, in mb (Pyykkö, Mol. Phys. 116, 1328, 2018), the last good to 8%. The cores are frozen, so their polarisation is left out. The atoms described are any H, any hydroxyl's O, the nearest metal to any H on metal and, where electrons are trapped, the nearby metal or pair of metals whose spheres gain most s electrons in r²SCAN. Beside an H, those must also match the metals that hold the electrons in our DFT code. If that leaves no O or no metal, the most changed one is added, which is that within 4 Å whose 1s level the defect moves most, up or down. In, Ga and Zn count as bonded to O within 2.65, 2.35 and 2.5 Å, and to H within 2.45, 2.2 and 2.25, and H to O within 1.3.", "film's_making": "The film is modelled by 6 cubic, periodic and stoichiometric cells of 156 atoms, with no surface and no hydrogen of their own. A learned potential cooled each from a melt, at 10 K/ps from 1,900 to 700 K, at no pressure. 2 more of this film's cells were dropped for beginning to crystallise. r²SCAN relaxed the cells to zero pressure, though a cube keeps a shear stress of about 1 GPa, and aged them: it put a vacancy (neutral, and +2) or a proton at each O, or a hydride beside each metal atom, relaxed, undid that and relaxed again, and kept any form that was over 0.04 eV lower with no O–O or metal–metal bond. A wider search can still find lower ones. A sputtered or ALD film isn't made so, and its structure may differ.", "known_errors": "Against PySCF's r²SCAN with all electrons in 11 small molecules, the gradients at In, Ga and Zn were on average 10 to 12% too small with the usual potentials, and 2 to 4% with semicore ones, which free the next s and p shells. With either they were about 4% too small at O, and 3% too large at H. In four cells of amorphous InGaZnO₄, semicore potentials raised In's by 10%, Ga's by 9% and Zn's by 4%. No value here is corrected for that. In five defects' cells with the usual potentials, a cutoff of 600 eV or four k-points moved an element's in r²SCAN by under 1% on average. No larger cell was tried, and no second code has repeated a film.", "lab_check": "Against seven measured couplings of Zn, Ga and O in crystalline oxides and hydroxides, r²SCAN's median miss was 20%, which misses our bar of 15%, LAK's 20% and HSE06's 18%. r²SCAN's were 20 to 26% too small at three Ga, 43% at the one Zn, and up to 17% too large at three O. With semicore potentials, which we tried afterwards, its median miss was 18%. We found none at In or H, or in a film.", "series": "Quadrupole couplings: pairs of H in oxygen vacancies in amorphous In–Ga–Zn oxide (In:Ga:Zn = 1:1:4)", "cell": {"name": "cell 2, site 110", "atoms_with_no_defect": "In12 Ga12 Zn48 O84", "side_Å": 12.43, "film's_density_g/cm³": 5.7}, "charge": "+2", "hydrogen_is": "one H on metal and a hydroxyl", "metals_about_the_vacant_site_in_the_perfect_film": "Zn4", "atoms_within_4_Å_of_the_defect_or_described_below,_by_their_numbers_in_this_cell,_xyz_in_Å": "the vacant site: 0.45 0.07 0.52; H 155: 0.00 0.00 0.00; H 156: 1.35 -2.55 1.18; O 115: 1.05 -2.41 2.10; Zn 27: 0.23 -1.46 -0.79; Zn 68: -1.49 0.89 -0.43; O 148: 1.68 -2.73 -0.99; Zn 66: 0.70 -0.48 2.72; Zn 34: 2.70 0.65 0.54; Zn 58: 2.59 -3.14 3.15; O 147: 3.76 -3.19 1.26; Zn 60: -1.03 -2.82 1.90; Zn 35: 3.42 -2.32 -0.44; O 101: -1.07 -2.76 -0.06; O 76: 2.44 0.54 2.38; O 117: -1.25 -0.95 2.73; O 87: -0.65 2.36 -1.70; O 83: -2.29 -0.20 -2.11; O 75: 0.10 -1.46 -2.81; O 72: 2.66 2.26 -0.43; O 102: -3.24 0.15 0.48; Zn 25: 3.35 -5.19 1.44; O 103: -2.12 2.54 0.64; O 90: 3.78 -0.42 -0.62; O 85: 2.97 -1.62 4.25; O 95: -1.25 -4.46 2.91; Ga 14: -3.01 -0.72 2.09; Zn 36: -1.58 1.30 -3.16; O 119: 1.13 3.29 2.44; In 9: 1.38 2.83 -2.19; O 107: 3.69 -4.77 3.29; Ga 21: -1.40 -4.33 -0.89; Zn 63: -1.80 -1.99 -2.86; O 142: 0.69 0.47 4.41; Zn 26: 1.04 -0.14 -3.83", "nuclei": [{"nucleus": "²H of atom 155", "is": "an H on metal", "neighbours_(and_how_many_O_each_metal_has)": "Zn at 1.67 Å (3 O), Zn at 1.79 Å (4 O); nearest O at 2.96 and 2.98 Å", "C_Q_MHz": {"r²SCAN": 0.046, "LAK": 0.047, "HSE06": 0.047}, "η": {"r²SCAN": 0.62, "LAK": 0.62, "HSE06": 0.65}}, {"nucleus": "²H of atom 156", "is": "a hydroxyl's H", "neighbours_(and_how_many_O_each_metal_has)": "nearest O at 0.976 and 2.20 Å; its O has Zn at 2.01 Å (5 O), Zn at 2.05 Å (4 O), Zn at 2.12 Å (5 O)", "C_Q_MHz": {"r²SCAN": 0.268, "LAK": 0.267, "HSE06": 0.269}, "η": {"r²SCAN": 0.04, "LAK": 0.04, "HSE06": 0.04}}, {"nucleus": "¹⁷O of atom 115", "is": "a hydroxyl's O", "neighbours_(and_how_many_O_each_metal_has)": "Zn at 2.01 Å (5 O), Zn at 2.05 Å (4 O), Zn at 2.12 Å (5 O); H at 0.976 Å", "from_the_defect_Å": 0.98, "in_the_perfect_film": "Zn at 1.90 Å (4 O), Zn at 1.95 Å (4 O), Zn at 2.03 Å (4 O), Zn at 2.07 Å (4 O)", "moved_from_there_Å": 0.28, "in_the_perfect_film_in_r²SCAN": {"C_Q_MHz": -1.69, "η": 0.79}, "C_Q_MHz": {"r²SCAN": -5.85, "LAK": -6.14, "HSE06": -5.91}, "η": {"r²SCAN": 0.4, "LAK": 0.36, "HSE06": 0.41}}, {"nucleus": "⁶⁷Zn of atom 27", "is": "the nearest metal to an H on metal", "neighbours": "O at 1.94, 1.97 and 2.03 Å; H at 1.67 Å; nearest metal Zn at 2.78 Å", "from_the_defect_Å": 1.67, "in_the_perfect_film": "O at 1.88, 1.97, 2.01 and 2.07 Å; nearest metal Zn at 2.70 Å", "moved_from_there_Å": 0.97, "in_the_perfect_film_in_r²SCAN": {"C_Q_MHz": 21.1, "η": 0.85}, "C_Q_MHz": {"r²SCAN": 15.4, "LAK": 15.7, "HSE06": 15.9}, "η": {"r²SCAN": 0.83, "LAK": 0.85, "HSE06": 0.93}}], "other_atoms_within_4_Å": {"columns": "the atom (and its neighbours), its distance from the defect in Å, C_Q in MHz in the perfect film in r²SCAN, the same here in r²SCAN, LAK and HSE06, and η here in r²SCAN", "rows": ["Zn 68 (4 O and 1 H, was 4 O) 1.79 24.6 14.4 14.5 14.1 0.11", "O 148 (Zn3) 2.20 4.63 3.87 3.56 4.07 0.41", "Zn 66 (4 O) 2.28 -20.2 37.7 38.5 37.8 0.14", "Zn 34 (3 O, was 4 O) 2.32 10.0 55.6 56.5 56.3 0.24", "Zn 58 (5 O, was 4 O) 2.40 29.7 27.0 27.5 27.6 0.63", "O 147 (GaZn3) 2.49 -2.76 2.86 2.72 2.95 0.76", "Zn 60 (5 O, was 4 O) 2.50 -22.0 -13.3 -13.7 -14.0 0.55", "Zn 35 (4 O) 2.64 22.5 24.9 25.3 25.6 0.23", "O 101 (GaZn2) 2.73 -4.30 4.76 4.50 4.91 0.59", "O 76 (Zn4, was Zn3) 2.76 4.28 3.27 3.15 3.37 0.68", "O 117 (GaZn3) 2.97 -1.75 2.46 2.31 2.51 0.95", "O 87 (InZn3) 2.98 2.13 2.68 2.55 2.80 0.45", "O 83 (Zn4, was Zn3) 3.12 -3.88 -3.95 -3.79 -4.05 0.76", "O 75 (Zn4) 3.17 3.03 -3.11 -3.00 -3.16 0.34", "O 72 (InZn3) 3.25 -2.56 1.64 1.63 1.71 0.75", "O 102 (InGaZn2) 3.28 1.67 -1.72 -1.62 -1.82 0.82", "Zn 25 (4 O) 3.32 32.1 33.9 34.5 34.3 0.04", "O 103 (In2Zn2) 3.37 -2.14 -2.07 -1.99 -2.23 0.79", "O 90 (Zn4) 3.55 -0.56 0.74 0.67 0.78 0.32", "O 85 (Zn4) 3.60 -2.13 -2.37 -2.25 -2.44 0.68", "O 95 (Zn4) 3.66 -1.00 1.79 1.63 1.85 0.63", "Ga 14 (4 O) 3.73 -11.4 16.3 16.2 16.9 0.70", "Zn 36 (4 O) 3.76 12.6 -11.4 -11.6 -11.9 0.79", "O 119 (InZn3) 3.80 -2.38 -2.43 -2.33 -2.59 0.78", "In 9 (5 O) 3.83 -258 139 138 147 0.53", "O 107 (GaZn2, was InGaZn2) 3.85 2.08 2.19 2.12 2.28 0.43", "Ga 21 (4 O) 3.88 -23.5 -20.4 -20.6 -21.6 0.84", "Zn 63 (4 O) 3.92 -17.9 -16.3 -16.7 -16.8 0.47", "O 142 (InZn3) 3.92 -3.35 -3.29 -3.10 -3.53 0.95", "Zn 26 (4 O) 3.97 -21.4 -15.9 -16.2 -16.9 0.30"]}, "run_times": ["r²SCAN ground state, with core levels and field gradients, in VASP, 2 runs (156 to 157 atoms): 485 to 633 s each on 16 vCPUs (AMD EPYC).", "LAK ground state, with core levels and field gradients, in VASP (157 atoms): 424 s on 16 vCPUs (Intel Xeon).", "HSE06 ground state, with core levels and field gradients, in VASP (157 atoms): 2,627 s on 16 vCPUs (Intel Xeon)."]}